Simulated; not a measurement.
{"formula": "BaGeO3", "space_group": "C2/c", "property": "relaxed structure and formation energy", "method": {"name": "r²SCAN", "program": "dft", "known_error": "On oxides and halides in our tests, it missed measured formation enthalpies by 0.07 eV per atom and volumes by 1% on average. Its competing phases and elements may have used any of our builds. Put on one zero, their energies agreed within 0.13 meV per atom in nine of ten, but about one magnetic run in fifty ended in another state."}, "notes": ["A learned potential took the relaxation's first steps, and DFT finished it. No distortion of lower symmetry was looked for, except any that an order of spins or orbitals brings, so the crystal may be unstable against one.", "The hull is built from a list of measured and predicted phases of these elements, in the same method. Most of those were relaxed by a learned potential and then loosely by DFT, which in a few left the potential's cell as it was.", "A label such as Ba1 counts that element's sites, in the structure's order.", "The formation energy is relative to bcc Ba, diamond Ge and O₂ molecules.", "The gap in r²SCAN is typically 20 to 30% too narrow, by our tests."], "values": {"formation_energy_eV_per_atom": -2.502, "energy_above_hull_meV_per_atom": 0, "cohesive_energy_eV_per_atom": 5.39, "band_gap_eV": 4.29, "gap_is_direct": false, "least_direct_gap_eV": 4.34, "density_g_per_cm3": 4.68, "volume_Å3_per_atom": 18.3, "magnetic_order": "none", "dimensions_of_bonding": 3, "is_polar": false, "nearest_neighbours_Å": {"Ge–O": 1.72, "Ba–O": 2.64}, "neighbours": {"Ba1 and Ba2": "8 O at 2.64 to 2.91 Å", "Ge1 and Ge2": "4 O at 1.72 to 1.81 Å [GeO₄ tetrahedron, angles 105 to 128°]", "O1 and O3": "2 Ge at 1.80 to 1.81 Å (133° apart) and 2 Ba at 2.86 to 2.87 Å", "O2, O4 and O5": "1 Ge at 1.72 Å and 3 Ba at 2.64 to 2.91 Å"}, "shortest_distances_of_other_pairs_Å": {"Ge–Ge": 3.31, "Ba–Ge": 3.56}, "lowest_mixture_of_other_formulas": [{"formula": "Ba2GeO4", "space_group": "P2_1/c", "share_of_atoms": 0.6, "formation_energy_eV_per_atom": -2.717, "structure_is_from": "the Materials Project"}, {"formula": "BaGe4O9", "space_group": "P321", "share_of_atoms": 0.4, "formation_energy_eV_per_atom": -2.097, "structure_is_from": "the Materials Project"}], "energy_above_that_mixture_meV_per_atom": -32}, "measured": ["Measured on BaGeO3 (hexagonal): density 4.73 g/cm³."], "structure": {"cell": {"a": 13.221, "b": 7.651, "c": 11.681, "beta": 111.69}, "sites": [["Ba", "4c", 0.25, 0.25, 0], ["Ba", "8f", 0.0869, 0.2404, 0.4993], ["Ge", "4e", 0, 0.8319, 0.25], ["Ge", "8f", 0.1243, 0.4577, 0.2468], ["O", "4e", 0, 0.3635, 0.25], ["O", "8f", 0.0479, 0.069, 0.8919], ["O", "8f", 0.1093, 0.3078, 0.7484], ["O", "8f", 0.1253, 0.409, 0.1037], ["O", "8f", 0.2212, 0.4085, 0.3885]], "relaxed_in": "r²SCAN", "before_relaxation": {"source": "a calculated one from the Alexandria database", "space_group": "C2/c", "cell": {"a": 13.413, "b": 7.77, "c": 11.792, "beta": 111.79}, "sites": [["Ba", "4c", 0.25, 0.25, 0], ["Ba", "8f", 0.0873, 0.2387, 0.4993], ["Ge", "4e", 0, 0.8314, 0.25], ["Ge", "8f", 0.1241, 0.4581, 0.2469], ["O", "4e", 0, 0.3627, 0.25], ["O", "8f", 0.0481, 0.0703, 0.8922], ["O", "8f", 0.1098, 0.3072, 0.7481], ["O", "8f", 0.1252, 0.4092, 0.1039], ["O", "8f", 0.2206, 0.4096, 0.389]]}}, "notes_on_the_results": {"notes": ["Through its 8 O, each Ba shares edges with 6 Ba and 4 Ge, and corners with 2 Ba and 2 Ge. Through its 4 O, each Ge shares edges with 4 Ba, and corners with 2 Ba and 2 Ge (Ge–O–Ge 133°).", "Another structure of this formula, one from the Materials Project in space group P2_12_12_1, lies 15 meV per atom above the crystal.", "The relaxed crystal is itself among the listed phases, one from OQMD.", "No moments survive from a start with parallel spins.", "The band gap is indirect, from the zone-boundary point k = (0.5, 0.5, 0) to Γ. The least direct gap lies at Γ. Here k is in the reciprocal axes of the conventional cell."]}, "run_times": {"relaxation_and_ground_state": ["The learned potential PET-MAD, first guess at the structure, which DFT may not use (30 atoms): 12 s on 4 vCPUs (AMD EPYC).", "r²SCAN single point, 2 runs (30 atoms): 10 s (18 k-points, spin-polarised) and 11 s (75 k-points) on 16 vCPUs (AMD EPYC).", "r²SCAN relaxation (30 atoms, 18 k-points, 4 steps): 12 s on 16 vCPUs (AMD EPYC).", "r²SCAN single point with band energies, 2 runs (30 atoms, 18 k-points): 11 s (bands at 27 k-points) and 18 s (bands at 51 k-points) on 16 vCPUs (AMD EPYC).", "Together these used 17 vCPU-minutes."]}}